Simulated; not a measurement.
{"formula": "Na5GaPb2", "space_group": "P2_1/m", "property": "relaxed structure and formation energy", "method": {"name": "r²SCAN", "program": "our DFT code", "known_error": "On alloys and other crystals with few anions or none in our tests, it missed measured formation enthalpies by 0.05 eV per atom and volumes by 1.5% on average. Its competing phases and elements may have used any of our builds. Put on one zero, their energies agreed within 0.13 meV per atom in nine of ten, but about one magnetic run in fifty ended in another state."}, "notes": ["A learned potential took the relaxation's first steps, and DFT finished it. No distortion of lower symmetry was looked for, except any that an order of spins or orbitals brings, so the crystal may be unstable against one.", "The hull is built from a list of measured and predicted phases of these elements, in the same method. Most of those were relaxed by a learned potential and then loosely by DFT, which in a few left the potential's cell as it was.", "Without spin–orbit coupling, which lowers free atoms of Tl, Pb, Bi and Po, the cohesive energy is too high.", "A label such as Na1 counts that element's sites, in the structure's order.", "The formation energy is relative to bcc Na, α-Ga and fcc Pb.", "Our list of phases has no other structure of this formula, so none was compared.", "Without spin–orbit coupling, the gap in r²SCAN of a compound of Pb, Bi or Po can be far wider than the real one, as it is in PbTe and Bi₂Te₃.", "With spin–orbit coupling a gap in r²SCAN is usually too narrow, so it needn't be nearer the real one than the gap without."], "caution": "Some of these results are doubtful; see the notes after them.", "structure": {"cell": {"a": 5.872, "b": 9.691, "c": 8.839, "beta": 97.66}, "sites": [["Na", "2e", 0.0816, 0.25, 0.4731], ["Na", "4f", 0.1833, 0.5767, 0.8946], ["Na", "4f", 0.4117, 0.5741, 0.3058], ["Ga", "2e", 0.3099, 0.25, 0.098], ["Pb", "2e", 0.0759, 0.25, 0.8274], ["Pb", "2e", 0.5611, 0.25, 0.3637]], "relaxed_in": "r²SCAN", "before_relaxation": {"source": "a guess, made by putting other elements into another crystal's structure, and relaxing or resizing it with learned potentials", "space_group": "P2_1/m", "cell": {"a": 5.917, "b": 9.666, "c": 8.758, "beta": 97.34}, "sites": [["Na", "2e", 0.0806, 0.25, 0.4738], ["Na", "4f", 0.1771, 0.5755, 0.8893], ["Na", "4f", 0.416, 0.5751, 0.3046], ["Ga", "2e", 0.3119, 0.25, 0.0939], ["Pb", "2e", 0.0643, 0.25, 0.828], ["Pb", "2e", 0.5601, 0.25, 0.3607]]}}, "values": {"formation_energy_eV_per_atom": -0.207, "energy_above_hull_meV_per_atom": 36, "cohesive_energy_eV_per_atom": 1.94, "band_gap_eV": 0.1, "gap_is_direct": false, "least_direct_gap_eV": 0.6, "density_g_per_cm3": 3.99, "volume_Å3_per_atom": 31.15, "magnetic_order": "none", "formation_energy_with_spin_orbit_eV_per_atom": -0.225, "band_gap_with_spin_orbit_eV": 0.0, "states_at_fermi_level_with_spin_orbit_per_eV_per_atom": null, "dimensions_of_bonding": 3, "is_polar": false, "nearest_neighbours_Å": {"Ga–Pb": 2.59, "Na–Pb": 3.08}, "neighbours": {"Na1": "3 Pb (1 at 3.08, 1 at 3.10 and 1 at 3.14 Å), 1 Ga at 3.74 Å and 8 Na at 3.74 to 4.08 Å", "Na2": "3 Pb (1 at 3.27, 1 at 3.35 and 1 at 3.49 Å), 3 Ga (1 at 3.36, 1 at 3.41 and 1 at 3.67 Å) and 6 Na at 3.36 to 3.98 Å", "Na3": "4 Pb at 3.28 to 3.78 Å, 8 Na at 3.41 to 4.08 Å and 1 Ga at 3.65 Å", "Ga": "2 Pb at 2.59 and 2.60 Å (177° apart) and 9 Na at 3.36 to 3.74 Å", "Pb1": "1 Ga at 2.59 Å and 9 Na at 3.14 to 3.78 Å", "Pb2": "1 Ga at 2.60 Å and 8 Na at 3.08 to 3.37 Å"}, "lowest_mixture_of_other_formulas": [{"formula": "Na9Pb4", "space_group": "P6_3/mmc", "share_of_atoms": 0.596, "formation_energy_eV_per_atom": -0.243, "structure_is_by_analogy": true}, {"formula": "Na10Ga6Pb3", "space_group": "P4_2/mnm", "share_of_atoms": 0.396, "formation_energy_eV_per_atom": -0.243, "structure_is_by_analogy": true}, {"formula": "NaPb", "space_group": "I4_1/acd", "share_of_atoms": 0.008, "formation_energy_eV_per_atom": -0.273, "structure_is_from": "the Materials Project"}], "energy_above_that_mixture_meV_per_atom": 36}, "notes_on_the_results": {"notes": ["The values with spin–orbit coupling rest on a further run, with no atom moved. All the others leave it out. In our tests on six compounds, our DFT code and VASP differed by 0.01 eV per atom on average in the coupling's effect on the formation energy. Its states at the Fermi level have no value with spin–orbit coupling, since the mesh of k-points doesn't resolve so few.", "With a gap as narrow as this crystal's, r²SCAN can put the wrong valley lowest, as it does in Ge.", "The relaxed crystal is itself among the listed phases, one built by analogy with a form of Na₅GaGe₂.", "No moments survive from a start with parallel spins.", "The band gap is indirect, from a point near k = (0.22, 0, −0.5) to Γ. The least direct gap lies at a point near k = (0, 0.42, 0). Here k is in the reciprocal axes of the conventional cell.", "With spin–orbit coupling it has no gap, as the valence and conduction bands overlap by at least 0.08 eV."]}, "run_times": {"relaxation_and_ground_state": ["The learned potential PET-MAD, first guess at the structure, which DFT may not use (16 atoms): 13 s on 4 vCPUs (AMD EPYC).", "Our DFT code, r²SCAN single point, 3 runs (16 atoms): from 12 s (36 k-points, light settings) to 31 s (20 k-points, spin-polarised) on 4 vCPUs (Intel Xeon), summing to 61 s.", "Our DFT code, r²SCAN single point, 2 runs (16 atoms): 9 s (36 k-points, spin-polarised, light settings) and 10 s (84 k-points) on 16 vCPUs (Intel Xeon).", "Our DFT code, r²SCAN relaxation, 2 runs (16 atoms): 13 s (84 k-points, 4 steps) and 15 s (45 k-points, 5 steps) on 16 vCPUs (Intel Xeon).", "Our DFT code, r²SCAN single point with band energies, 3 runs (16 atoms, 48 k-points): from 5 s (bands at 24 k-points) to 38 s (bands at 100 k-points) on 16 vCPUs, summing to 62 s.", "Our DFT code, r²SCAN+SOC single point with band energies (16 atoms, 36 k-points, bands at 14 k-points): 27 s on 16 vCPUs (Intel Xeon).", "Our DFT code, r²SCAN+SOC single point with density of states (16 atoms, 45 k-points, 360-point k-mesh for the density of states): 75 s on 16 vCPUs (Intel Xeon).", "Together these used 61 vCPU-minutes."]}}